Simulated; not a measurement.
{"formula": "Rb2PdTe2", "space_group": "Immm", "property": "refractive index and optical absorption", "method": {"name": "r²SCAN+rVV10 by independent particles, moved to HSE06's gap, without excitons, local fields, phonons or spin–orbit coupling", "program": "dft", "known_error": "In our tests on 54 crystals with direct gaps over 1.2 eV, it missed the refractive index measured below the gap by 3% on average, while Abbe numbers were about a quarter too high, and absorption near the edge was often only half the measured."}, "notes": ["If p, d or f levels of Te form a band edge, spin–orbit coupling mixes them, which can brighten a weak or forbidden transition, though not one that parity forbids, and can shrink the spread between polarisations.", "The onsets share the error of HSE06's gap. In our tests on nine compounds of Pd, Pt or Ir without moments, none an oxide, fluoride or chloride, HSE06 missed the measured gap by 0.3 eV on average, either way.", "Coordinates of k are in the reciprocal axes of the conventional cell.", "The remaining notes are on the crystal's structure and ground state.", "Without spin–orbit coupling, a narrow gap in r²SCAN+rVV10 of a compound of Sb, Te, Hg or Tl can be too wide as well as too narrow.", "With spin–orbit coupling a gap in r²SCAN+rVV10 is usually too narrow, so it needn't be nearer the real one than the gap without."], "caution": "Some of these results are doubtful; see the notes after them.", "values": {"refractive_index_at_long_wavelengths": 2.58, "electronic_permittivity": 6.64, "refractive_index_at_589_nm": 3.39, "refractive_index_at_589_nm_by_polarisation": {"along a": 4.41, "along b": 3.2, "along c": 2.2}, "birefringence_at_long_wavelengths": 0.934, "birefringence_at_589_nm": 2.207, "abbe_number": null, "onset_of_direct_absorption_at_1_per_μm_eV": 2.19, "onset_above_band_gap_eV": 1.09, "onset_of_direct_absorption_at_10_per_μm_eV": 2.3, "direct_absorption_at_589_nm_per_μm": 0.3, "efficiency_of_an_ideal_solar_cell_0.5_μm_thick_by_direct_absorption_percent": 8.1}, "structure": {"cell": {"a": 4.028, "b": 8.082, "c": 10.614}, "sites": [["Rb", "4i", 0, 0, 0.3013], ["Pd", "2b", 0, 0.5, 0.5], ["Te", "4g", 0, 0.2155, 0]], "relaxed_in": "r²SCAN+rVV10", "starting_structure": "a calculated one from the Materials Project"}, "ground_state": {"method": "r²SCAN+rVV10", "program": "dft", "energy_above_hull_meV_per_atom": 0, "magnetic_order": "none"}, "notes_on_the_results": {"notes": ["Every transition is moved up by 0.63 eV, which makes the least direct gap 2.05 eV, as in HSE06. The band gap in HSE06 is 1.10 eV, and without phonons nothing is absorbed between the two.", "The transition across r²SCAN+rVV10's least direct gap, at a point near k = (0.25, 0.5, 0), is weak: its Kane energy 2|p|²/m is 0.01 eV, as a mean over polarisations (0.00 along a, 0.00 along b and 0.03 along c). The first transition at that point whose mean Kane energy is 1 eV or more lies 0.43 eV higher.", "Some polarisation reaches 1 per μm at 2.12 eV, and at 2.31 eV all of them do, a spread of 0.19 eV. By axis, it is first reached at 2.22 eV along a, 2.12 eV along b and 2.31 eV along c.", "Up to 9 eV, the mean ε₂, smoothed, has peaks of 12 at 2.5 eV and 6.3 at 5.5 eV.", "Light of 589 nm lies above the direct gap, so the index there is the real part of a complex one, which we haven't tested and which can change fast with the wavelength. The mean index doesn't rise from 656 nm to 486, where it is 3.06 and 2.71, so it has no Abbe number.", "Sunlight (AM1.5G) offers 44.2 mA/cm² above the band gap of 1.10 eV, of which a film 500 nm thick on a mirror, with no reflection at its front, absorbs 11.3 by direct transitions. With only the radiative loss of a perfect absorber with that gap, a film's efficiency would be 8.1%. With so indirect a gap a real film also absorbs with a phonon's help, as silicon does, and could be far more efficient.", "Spin–orbit coupling, which is left out, narrows the least direct gap by 0.09 eV, and may move the onsets by as much."]}, "run_times": {"this_property": ["HSE06 single point with band energies (5 atoms, 128 k-points, bands at 4 k-points): 23 s on 16 vCPUs (AMD EPYC).", "HSE06 single point (5 atoms, 128 k-points): 48 s on 16 vCPUs (AMD EPYC).", "r²SCAN+rVV10 single point with independent-particle optics, 2 runs (5 atoms, 288 k-points): 16 s (1 k-point for the optics, 15 empty bands) and 2.1 min (36 empty bands) on 4 vCPUs (AMD EPYC).", "Together these used 29 vCPU-minutes."]}}